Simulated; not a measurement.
{"formula": "ZnGeN2", "space_group": "Pna2_1", "property": "point defect", "of": {"defect": "interstitial H"}, "method": {"name": "DD-RSH-CAM supercell at one k-point, with the atoms held where r²SCAN left them after a search in PBEsol, and corrected for its size", "program": "VASP 6.6.1, with our DFT code for the band gap and the permittivities, and pydefect 0.10.1 for the correction", "known_error": "Hydrogen's levels were 0.13 eV from measured ones on average in eight semiconductors, though in wide gaps it came out deep where a shallow state is also seen."}, "notes": ["Charges from +1 to −1 were calculated, in a supercell of 64 atoms whose images lie 9.9 Å apart. There, at one k-point, VASP relaxed twelve defect structures with PBEsol, and then, with r²SCAN, the best at each charge that the defect held. A relaxation stops, often at its first step in the second functional, once it is predicted to gain under 4 meV more in the first or 8 meV in the second, and that gain is counted. One that runs out of steps may have up to 50 meV left. The size correction (after Kumagai and Oba) uses a static permittivity of 9.6 to 10.5 by axis.", "Only a few of its possible places were calculated, so a lower one may have been missed. Only the nearest neighbours are listed, so longer bonds may be left out.", "The remaining notes are on the crystal's structure and ground state.", "The gap in r²SCAN is typically 20 to 30% too narrow, by our tests."], "values": {"host_band_gap_eV": 3.76, "stable_charges": [1, -1], "transition_levels": [{"charges": "+1/-1", "above_valence_band_eV": 3.55, "below_conduction_band_eV": 0.21}]}, "structure": {"cell": {"a": 5.447, "b": 6.425, "c": 5.187}, "sites": [["Zn", "4a", 0.0837, 0.1245, 0], ["Ge", "4a", 0.0766, 0.6254, 0.0009], ["N", "4a", 0.0661, 0.61, 0.3596], ["N", "4a", 0.0979, 0.1403, 0.393]], "relaxed_in": "r²SCAN", "starting_structure": "a measured one from the Crystallography Open Database"}, "ground_state": {"method": "r²SCAN", "program": "our DFT code", "energy_above_hull_meV_per_atom": 0, "magnetic_order": "none"}, "notes_on_the_results": {"notes": ["VASP then ran DD-RSH-CAM on three of the defect's structures and on the perfect cell, with the atoms held. Those are the states that were stable in r²SCAN or might become so, and the hybrid hasn't tested any other charge. The valence-band top is the perfect cell's highest level, moved by r²SCAN's step from its k-point to the true top, and the gap of 3.8 eV is DD-RSH-CAM's by our DFT code. DD-RSH-CAM's share of exact exchange falls from 100% at short range to 18% at long range, which is the inverse of the crystal's electronic permittivity, and is half way between at 0.3 Å.", "As the Fermi level rises through the gap, the defect's charge goes from +1 to −1. (+1/−1) lies 3.55 eV above the valence-band top and 0.21 eV below the conduction-band bottom. It takes more than one electron at once (negative U), and there the charge 0 lies 0.18 eV higher by a hydrogen-like estimate.", "Counting from the valence-band top, the study from r²SCAN's energies, in HSE06's gap of 3.3 eV, has (+1/−1) at 3.01 eV. That puts (+1/−1) 0.24 eV below HSE06's conduction-band bottom.", "At a charge of +1, it has 1 N at 1.02 Å. At a charge of −1, it has 2 Ge at 1.74 to 1.86 Å and 1 Zn at 1.91 Å."]}, "run_times": {"this_property": ["Our DFT code, r²SCAN DFPT permittivity and Born charges with their ground state (16 atoms, 96 k-points, 800-point k-mesh for the field's response in a reduced basis): 3.5 min on 16 vCPUs (Intel Xeon).", "Our DFT code, RPA@r²SCAN dielectric matrix at one q-point with its ground state (16 atoms, 2 k-points, 757 empty bands, 150 eV screening cutoff): 14 s on 16 vCPUs (AMD EPYC).", "Our DFT code, DD-RSH-CAM single point (16 atoms, 54 k-points): 27 s on 16 vCPUs (AMD EPYC).", "Our DFT code, r²SCAN single point (16 atoms, 54 k-points): 8 s on 4 vCPUs (AMD EPYC).", "Our DFT code, HSE06 single point (16 atoms, 54 k-points): 57 s on 16 vCPUs (Intel Xeon).", "Our DFT code, r²SCAN single point with band energies (16 atoms, 108 k-points, bands at 4 k-points): 30 s on 4 vCPUs (Intel Xeon).", "Our DFT code, r²SCAN DFPT Γ-point phonons, permittivity and Born charges with their ground state (16 atoms, 96 k-points, 800-point k-mesh for the field's response in a reduced basis): 14 min on 16 vCPUs (AMD EPYC).", "pydefect, finite-size charge corrections, 14 runs: 2 s each on 4 vCPUs (AMD EPYC), summing to 28 s.", "Its runs, timed or not, include those on the perfect crystal, and the semilocal search for the defect's structures."]}}